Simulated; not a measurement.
{"formula": "KGdSe4", "space_group": "P4/nbm", "property": "electric field gradients and quadrupole couplings", "method": {"name": "r²SCAN+rVV10", "program": "dft", "known_error": "In our tests on 74 crystals, none a known magnet or with a U, 83 quadrupole couplings lay typically 10% from the measured ones, but small ones can be far off, and in four salts with nearly degenerate d orbitals Fe's Mössbauer splittings were mostly 1.6 to 3 times too large."}, "notes": ["The gradients are for atoms at rest. Vzz is the tensor's principal value of largest size. A coupling is the size of eQVzz/h, for the isotope's tabulated quadrupole moment Q (Stone, IAEA, INDC(NDS)-0833, 2021).", "Spin–orbit coupling is left out, which can move the gradients at and beside Gd. In our tests it moved some heavy elements' by next to nothing, and Bi's in Bi₂Se₃ by over half.", "The gradient at Gd is less sure than the known error says: in our tests on three metals, Gd's was 0.4 to 1.6 times the measured one.", "The gradients are those of the magnetic state, whose order, uneven filling of the orbitals or slight distortion can give a site a gradient or an asymmetry that the structure's symmetry forbids. Where it makes a site's atoms differ, the largest is given. An NQR line leaves out the hyperfine field of that order, which would split it.", "The remaining notes are on the crystal's structure and ground state.", "r²SCAN+rVV10 can choose the wrong magnetic order, or give one to a crystal that really has none."], "caution": "The crystal's structure or ground state is in some doubt; see the notes after the results.", "values": {"sites": {"K": {"Vzz_1e21_V_per_m2": -0.83, "asymmetry": 0.0, "Vzz_axis": "along c", "isotope": "39K", "quadrupole_coupling_size_MHz": 1.21, "highest_NQR_line_MHz": 0.604}, "Gd": {"Vzz_1e21_V_per_m2": 2.85, "asymmetry": 0.0, "isotope": "155Gd", "quadrupole_coupling_size_MHz": 87.4, "highest_NQR_line_MHz": 43.7}, "Se": {"Vzz_1e21_V_per_m2": 54.6, "asymmetry": 0.1}}}, "structure": {"origin_choice": 2, "cell": {"a": 6.265, "c": 8.181}, "sites": [["K", "2a", 0.25, 0.25, 0], ["Gd", "2b", 0.25, 0.25, 0.5], ["Se", "8m", 0.1147, 0.8853, 0.2876]], "relaxed_in": "r²SCAN+rVV10", "starting_structure": "a calculated one, made by putting other elements into a structure from the Materials Project or the Crystallography Open Database and relaxing it with the learned potential PET-OMat"}, "ground_state": {"method": "r²SCAN+rVV10", "program": "dft", "energy_above_hull_meV_per_atom": 0, "magnetic_order": "antiferromagnetic"}, "notes_on_the_results": {"notes": ["The remaining notes are on the crystal's structure and ground state.", "At its size, the gap in r²SCAN+rVV10 is typically 20 to 40% too narrow, by our tests, and can be under half the real one."]}, "run_times": {"this_property": ["r²SCAN+rVV10 single point with electric field gradients (12 atoms, 108 k-points, spin-polarised): 3.8 min on 4 vCPUs (Intel Xeon)."]}}